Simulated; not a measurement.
{"formula": "Mn2TiV3(PO4)6", "space_group": "P1", "property": "relaxed structure and formation energy", "method": {"name": "r²SCAN+U (U = 1.7 eV on Mn, 1.4 eV on Ti and 1 eV on V)", "program": "dft", "known_error": "On oxides and halides with a U in our tests, it missed measured formation enthalpies by 0.03 eV per atom and volumes by 1% on average. Its competing phases and elements may have used one too. Put on one zero, their energies agreed within 0.13 meV per atom in nine of ten, but about one magnetic run in fifty ended in another state."}, "notes": ["A learned potential took the relaxation's first steps, and DFT finished it. No distortion of lower symmetry was looked for, except any that an order of spins or orbitals brings, so the crystal may be unstable against one.", "The hull is built from a list of measured and predicted phases of these elements, in the same method. Most of those were relaxed by a learned potential and then loosely by DFT, which in a few left the potential's cell as it was.", "The energies of the metals with a U, and of O₂, F₂ and Cl₂, each have a shift that is fitted to measured formation enthalpies.", "A label such as Mn1 counts that element's sites, in the structure's order.", "The formation energy is relative to Mn's fitted energy, Ti's fitted energy, V's fitted energy, black P (measured enthalpies usually start from red P or else from white P, which lies higher) and O₂'s fitted energy.", "Our list of phases has no other structure of this formula, so none was compared.", "The relaxed crystal is itself among the listed phases, one from the Materials Project.", "Its gap is called direct or indirect in the zone of the magnetic cell, which is twice as large as the crystal's primitive cell and folds its bands.", "In our tests on oxides, the gap in r²SCAN with a U missed measured ones by 0.5 eV on average, and was about as often too wide as too narrow.", "r²SCAN+U can choose the wrong magnetic order, or give one to a crystal that really has none.", "With a U, an order of the d orbitals can distort a crystal far more than it really does."], "caution": "Some of these results are doubtful; see the notes after them.", "values": {"formation_energy_eV_per_atom": -2.581, "energy_above_hull_meV_per_atom": 5, "band_gap_eV": 0.46, "gap_is_direct": true, "least_direct_gap_eV": 0.46, "density_g_per_cm3": 3.31, "volume_Å3_per_atom": 12.27, "magnetic_order": "antiferromagnetic", "kind_of_order_is_decided_in_this_method": false, "net_moment_μB_per_formula_unit": 0.0, "dimensions_of_bonding": 3, "is_polar": true, "nearest_neighbours_Å": {"P–O": 1.5, "V–O": 1.85, "Ti–O": 1.86, "Mn–O": 2.19}, "neighbours": {"Mn1": "6 O at 2.19 to 2.23 Å", "Mn2": "6 O at 2.22 to 2.27 Å", "Ti": "6 O at 1.86 to 2.04 Å [TiO₆ octahedron, angles 79 to 97°]", "V1 and V3": "6 O at 1.94 to 2.06 Å [VO₆ octahedron, angles 80 to 97°]", "V2": "6 O at 1.85 to 2.01 Å [VO₆ octahedron, angles 80 to 98°]", "P1, P2, P3, P4, P5 and P6": "4 O at 1.50 to 1.56 Å", "O1, O17 and O22": "1 P at 1.55 Å, 1 Ti at 2.02 to 2.04 Å and 1 Mn at 2.25 to 2.27 Å", "O2, O3, O4, O7, O8, O18, O21, O23 and O24": "1 P at 1.53 to 1.56 Å, 1 V at 1.99 to 2.06 Å and 1 Mn at 2.19 to 2.24 Å", "O5, O6, O9, O10, O11, O13, O14, O16 and O20": "1 P at 1.50 to 1.55 Å and 1 V at 1.85 to 1.98 Å (P–O–V 153 to 154°)", "O12, O15 and O19": "1 P at 1.54 Å and 1 Ti at 1.86 to 1.87 Å (P–O–Ti 155 to 157°)"}, "shortest_distances_of_other_pairs_Å": {"Mn–V": 2.95, "Mn–Ti": 3.07}, "lowest_mixture_of_other_formulas": [{"formula": "VPO4", "space_group": "Cmcm", "share_of_atoms": 0.333, "formation_energy_eV_per_atom": -2.574, "structure_is_from": "the Materials Project"}, {"formula": "Mn(VO)2(PO4)2", "space_group": "P2_1/c", "share_of_atoms": 0.208, "formation_energy_eV_per_atom": -2.49, "structure_is_by_analogy": true}, {"formula": "Mn2P2O7", "space_group": "C2/m", "share_of_atoms": 0.204, "formation_energy_eV_per_atom": -2.459}, {"formula": "MnTi4(PO4)6", "space_group": "R-3", "share_of_atoms": 0.162, "formation_energy_eV_per_atom": -2.8, "structure_is_from": "the Materials Project"}, {"formula": "TiP2O7", "space_group": "P2_1/c", "share_of_atoms": 0.093, "formation_energy_eV_per_atom": -2.761, "structure_is_by_analogy": true}], "energy_above_that_mixture_meV_per_atom": 5}, "structure": {"cell": {"a": 8.528, "b": 8.539, "c": 8.549, "alpha": 90.21, "beta": 119.85, "gamma": 119.78}, "sites": [["Mn", "1a", 0, 0, 0], ["Mn", "1a", 0.0016, 0.4973, 0.4994], ["Ti", "1a", 0.7079, 0.6437, 0.3533], ["V", "1a", 0.2806, 0.8566, 0.1385], ["V", "1a", 0.2888, 0.3513, 0.6439], ["V", "1a", 0.7183, 0.1416, 0.8586], ["P", "1a", 0.2072, 0.457, 0.2518], ["P", "1a", 0.2088, 0.9561, 0.4589], ["P", "1a", 0.4956, 0.7473, 0.9546], ["P", "1a", 0.5, 0.249, 0.0397], ["P", "1a", 0.7892, 0.0424, 0.5388], ["P", "1a", 0.7901, 0.5375, 0.7484], ["O", "1a", 0.0203, 0.7607, 0.4346], ["O", "1a", 0.0377, 0.2635, 0.0903], ["O", "1a", 0.1778, 0.4317, 0.4175], ["O", "1a", 0.1778, 0.9475, 0.2649], ["O", "1a", 0.1851, 0.1163, 0.503], ["O", "1a", 0.1859, 0.6162, 0.1993], ["O", "1a", 0.3142, 0.0879, 0.0475], ["O", "1a", 0.325, 0.5815, 0.7611], ["O", "1a", 0.3695, 0.8039, 0.9874], ["O", "1a", 0.3867, 0.3174, 0.8799], ["O", "1a", 0.4219, 0.9902, 0.6167], ["O", "1a", 0.4348, 0.5046, 0.3175], ["O", "1a", 0.5633, 0.4928, 0.6814], ["O", "1a", 0.577, 0.0112, 0.379], ["O", "1a", 0.6089, 0.6821, 0.1168], ["O", "1a", 0.6247, 0.1915, 0.0066], ["O", "1a", 0.6736, 0.4136, 0.2347], ["O", "1a", 0.6803, 0.91, 0.9466], ["O", "1a", 0.8077, 0.8804, 0.4925], ["O", "1a", 0.8163, 0.3817, 0.8085], ["O", "1a", 0.8196, 0.0517, 0.7323], ["O", "1a", 0.822, 0.5594, 0.5843], ["O", "1a", 0.9619, 0.7318, 0.9108], ["O", "1a", 0.9801, 0.2366, 0.5646]], "relaxed_in": "r²SCAN+U (U = 1.7 eV on Mn, 1.4 eV on Ti and 1 eV on V)", "before_relaxation": {"source": "a calculated one from the Materials Project", "space_group": "R3", "cell": {"a": 8.645, "c": 21.262}, "sites": [["Mn", "3a", 0, 0, 0], ["Mn", "3a", 0, 0, 0.4995], ["Ti", "3a", 0, 0, 0.6457], ["V", "3a", 0, 0, 0.144], ["V", "3a", 0, 0, 0.3551], ["V", "3a", 0, 0, 0.8567], ["P", "9b", 0.0004, 0.7081, 0.2499], ["P", "9b", 0.0413, 0.3744, 0.4172], ["O", "9b", 0.002, 0.189, 0.6909], ["O", "9b", 0.0053, 0.8082, 0.1899], ["O", "9b", 0.0185, 0.8342, 0.9206], ["O", "9b", 0.0214, 0.1856, 0.4201], ["O", "9b", 0.1415, 0.6707, 0.9767], ["O", "9b", 0.1422, 0.4712, 0.4767], ["O", "9b", 0.1688, 0.4794, 0.745], ["O", "9b", 0.1698, 0.6872, 0.247]]}}, "notes_on_the_results": {"notes": ["The crystal's structure is within 0.1 Å of space group R3.", "The crystal's relaxation began in space group R3 with 36 atoms in the primitive cell, and didn't keep that symmetry.", "Through its 6 O, Mn1 shares faces with 2 V, and corners with 6 P. Through its 6 O, Mn2 shares faces with 1 Ti and 1 V, and corners with 6 P. Through its 6 O, Ti shares a face with 1 Mn, and corners with 6 P. Through its 6 O, each V shares a face with 1 Mn, and corners with 6 P. Through its 4 O, each P shares corners with 2 Mn, 1 Ti and 3 V.", "The magnetic order is undecided, since the lowest states are too close to rank with confidence.", "Occupations of the d shells' natural orbitals, out of 1 for each spin, with U = 1.7 eV on Mn and 1.4 eV on Ti and 1 eV on V: Mn1, majority 1.00 × 2, 0.99 × 3 and minority 0.07 × 2, 0.03, 0.02 × 2; Mn2, majority 1.00 × 2, 0.99 × 3 and minority 0.07 × 2, 0.02 × 2, 0.01; Ti, majority 0.27 × 2, 0.18, 0.17, 0.15 and minority 0.27 × 2, 0.17 × 2, 0.14; V3, majority 0.98 × 2, 0.23, 0.21, 0.13 and minority 0.20, 0.19, 0.10, 0.07, 0.06. Other sites are left out.", "The electrons with a U may settle in several states, and this is the lowest that a search found in this cell. The orbitals with a U have less symmetry than the starting structure, and the atoms were free to follow."]}, "run_times": {"relaxation_and_ground_state": ["The learned potential PET-OMat, first guess at the structure, which DFT may not use (36 atoms): 14 s on 4 vCPUs (Intel Xeon).", "r²SCAN+U single point (36 atoms, 3×3×3 k-mesh, spin-polarised): 34 s on 16 vCPUs (AMD EPYC).", "r²SCAN+U search for the lowest filling of the orbitals, 2 runs (36 atoms, spin-polarised, light settings): 11 min (8 k-points) and 31 min (9 k-points) on 4 vCPUs (AMD EPYC).", "r²SCAN+U search for the lowest filling of the orbitals (72 atoms, 4 k-points, spin-polarised, light settings): 74 s on 16 vCPUs (AMD EPYC).", "r²SCAN+U single point, 45 runs (spin-polarised): from 33 s (36 atoms, 3×3×3 k-mesh) to 7.8 min (72 atoms, 72 k-points) on 16 vCPUs (AMD EPYC), summing to 92 min.", "r²SCAN+U relaxation, 8 runs (spin-polarised): from 2.7 min (36 atoms, 108 k-points, 2 steps) to 12 min (36 atoms, 98 k-points, 17 steps) on 16 vCPUs (AMD EPYC), summing to 41 min.", "r²SCAN+U single point with band energies, 2 runs (72 atoms, 72 k-points, spin-polarised): 5.8 min (bands at 30 k-points) and 8.2 min (bands at 108 k-points) on 16 vCPUs (AMD EPYC).", "Together these used 42 vCPU-hours."]}}